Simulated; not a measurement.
{"formula": "NaMnVO4", "space_group": "Pnma", "property": "electronic permittivity and Born charges", "method": {"name": "HSE06 perturbation theory, with the ions held, on the structure from r²SCAN+U (U = 1.7 eV on Mn and 1 eV on V), in its magnetic order and averaged over that order's domains", "program": "dft", "known_error": "In our tests of HSE06 on 15 magnetic insulators, beside four in which it gave no value or didn't finish, the electronic permittivity was typically 6% from the measured one, and no crystal's mean error was much over 10%, except in two compounds of Eu, whose values were 20 and 51% too high."}, "notes": ["The indices and the reflectance, at normal incidence, hold well below the gap and above the vibrations, and the polarisability is by Clausius and Mossotti's relation. A single permittivity is a mean over directions, and the single index and the reflectance follow from the mean electronic permittivity. The principal indices are listed lowest first, and the birefringence is their spread.", "Tensors have x along a and y in the plane of a and b, and a Born tensor is that of the atom at its site's listed position, with a row for each direction of the field. An element's sites are numbered in the structure's order.", "The structure's stability wasn't tested in HSE06.", "The remaining notes are on the crystal's structure and ground state.", "In our tests on oxides of divalent Mn or Ni, the gap in r²SCAN with a U was mostly too narrow, by up to 1.8 eV.", "r²SCAN+U can choose the wrong magnetic order, or give one to a crystal that really has none."], "structure": {"cell": {"a": 9.549, "b": 6.856, "c": 5.29}, "sites": [["Na", "4c", 0.1472, 0.25, 0.4859], ["Mn", "4a", 0, 0, 0], ["V", "4c", 0.3199, 0.25, 0.9801], ["O", "4c", 0.1375, 0.25, 0.9396], ["O", "4c", 0.3774, 0.25, 0.2911], ["O", "8d", 0.1149, 0.5535, 0.3265]], "relaxed_in": "r²SCAN+U (U = 1.7 eV on Mn and 1 eV on V)", "starting_structure": "a measured one from the Crystallography Open Database"}, "values": {"electronic_permittivity": 3.79, "refractive_index": 1.95, "principal_refractive_indices": [1.897, 1.972, 1.972], "birefringence": 0.075, "reflectance_below_the_gap": 0.103, "electronic_polarisability_Å3_per_formula_unit": 9.96, "electronic_permittivity_tensor": [[3.89, 0, 0], [0, 3.6, 0], [0, 0, 3.89]], "born_charges_e": [{"site": "Na", "mean": 1.13, "tensor": [[1.1, 0, 0], [0, 1.18, 0], [-0.14, 0, 1.09]]}, {"site": "Mn", "mean": 2.71, "tensor": [[2.82, 0.51, 0.15], [-0.25, 2.54, -0.46], [-0.08, 0.54, 2.78]]}, {"site": "V", "mean": 3.76, "tensor": [[3.83, 0, 0.28], [0, 3.55, 0], [-0.34, 0, 3.91]]}, {"site": "O1", "mean": -2.06, "tensor": [[-3.75, 0, -0.28], [0, -1.4, 0], [0.21, 0, -1.02]]}, {"site": "O2", "mean": -2.01, "tensor": [[-1.39, 0, -0.99], [0, -1.26, 0], [-0.93, 0, -3.37]]}, {"site": "O3", "mean": -1.77, "tensor": [[-1.3, -0.57, -0.55], [-0.77, -2.31, -1.04], [-0.58, -0.97, -1.7]]}]}, "ground_state": {"method": "r²SCAN+U", "program": "dft", "energy_above_hull_meV_per_atom": 0, "magnetic_order": "antiferromagnetic"}, "run_times": {"this_property": ["HSE06 single point (56 atoms, 8 k-points, spin-polarised): 3.0 min on 16 vCPUs (AMD EPYC).", "HSE06 DFPT permittivity and Born charges with their ground state (56 atoms, 8 k-points, further k-points of its own for the field's response, spin-polarised): 18 min on 32 vCPUs (AMD EPYC).", "Together these used 11 vCPU-hours."]}}